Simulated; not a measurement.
{"formula": "CuRhO2", "space_group": "R-3m", "property": "self-trapping of a carrier as a small polaron", "of": {"carrier": "electron"}, "method": {"name": "r²SCAN supercell at one k-point, searched from several distortions in PBEsol, with the carrier's self-interaction avoided by taking its energy from an orbital of the distorted, neutral cell and its forces from a run with a twentieth of it", "program": "VASP 6.6.1, with our DFT code for the permittivities", "known_error": "In 34 cases in oxides and halides, of which only three were free holes, it agreed with measurement on whether a carrier traps itself."}, "notes": ["A starting distortion around a single atom was calculated for Rh and Cu, and for no other element.", "The remaining notes are on the crystal's structure and ground state.", "r²SCAN puts Cu's and Ag's filled d levels too high, so such a compound's gap is typically 0.8 to 1.5 eV too narrow, and can close."], "values": {"trapping_energy_eV": 0.0}, "structure": {"cell": {"a": 3.085, "c": 17.024}, "sites": [["Cu", "3a", 0, 0, 0], ["Rh", "3b", 0, 0, 0.5], ["O", "6c", 0, 0, 0.1072]], "relaxed_in": "r²SCAN", "starting_structure": "a measured one from the Crystallography Open Database"}, "ground_state": {"method": "r²SCAN", "program": "our DFT code", "energy_above_hull_meV_per_atom": 0, "magnetic_order": "none"}, "notes_on_the_results": {"notes": ["The supercell has 72 atoms, and its images lie 9.6 Å apart. In that cell, at one mean-value k-point, away from Γ, VASP relaxed three starting distortions with PBEsol, in which none bound the electron, and then the likeliest of them with r²SCAN. In r²SCAN, at that k-point, the undistorted cell's lowest empty orbital is 67% on Rh, 19% on Cu and 14% on O, counting only what lies within spheres about the atoms, which would miss much of it if it is s-like.", "No self-trapped electron was found. From the likeliest starting structure it spread too far to count as localised in both functionals, even when the forces that it exerts on the atoms were artificially increased. So the trapping energy is given as 0. A large polaron, wider than the cell, isn't ruled out."]}, "run_times": {"this_property": ["Our DFT code, r²SCAN single point (4 atoms, 256 k-points): 4 s on 4 vCPUs (AMD EPYC).", "Our DFT code, r²SCAN DFPT Γ-point phonons, permittivity and Born charges with their ground state (4 atoms, 500 k-points, further k-points of its own for the field's response): 29 s on 4 vCPUs (Intel Xeon Platinum 8488C).", "pydefect, finite-size charge corrections: 3 s on 4 vCPUs (AMD EPYC)."]}}